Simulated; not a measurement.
{"formula": "BaTi(AsO4)2", "space_group": "P-3", "property": "elastic stiffness", "method": {"name": "r²SCAN, from the stresses under strains of about 1% with the atoms relaxed, at 0 K", "program": "dft", "known_error": "In our tests of r²SCAN on semiconductors and insulators without moments, the bulk modulus was typically 6% from the measured one (167 crystals), and the shear modulus 4%, mostly too high (57)."}, "notes": ["The constants are the independent ones, in Voigt's notation, with x along a and y in the plane of a and b.", "The first three moduli are a polycrystal's, as Hill's means of Reuss's and Voigt's bounds, and they give the sound speeds and the Debye temperature. The hydrostatic bulk modulus is a single crystal's, in the limit of zero pressure. The minimum conductivity is Cahill's estimate of what vibrations alone would carry in the same solid fully disordered, at high temperature, and isn't the crystal's.", "An elastically stable crystal can still have unstable vibrations.", "The remaining notes are on the crystal's structure and ground state.", "In a wide-gap oxide of Ti, V, Nb, Ta, Mo or W, the gap in r²SCAN is typically 0 to 15% below the measured edge of absorption, by our tests."], "values": {"bulk_modulus_GPa": 44.5, "shear_modulus_GPa": 33.1, "young_modulus_GPa": 79.6, "poisson_ratio": 0.2, "elastically_stable": true, "elastic_constants_GPa": {"C11": 94.1, "C12": 8.0, "C13": 32.1, "C33": 68.3, "C44": 34.8, "C14": 2.6, "C15": 1.8}, "density_g_per_cm3": 4.45, "hydrostatic_bulk_modulus_GPa": 44.5, "bulk_modulus_bounds_GPa": [44.5, 44.5], "shear_modulus_bounds_GPa": [31.4, 34.8], "universal_anisotropy_index": 0.54, "bulk_over_shear_modulus": 1.34, "young_moduli_along_x_y_z_GPa": [78.1, 78.1, 48.1], "linear_compressibilities_along_x_y_z_per_TPa": [7.37, 7.37, 7.71], "longitudinal_sound_speed_km_per_s": 4.46, "transverse_sound_speed_km_per_s": 2.73, "mean_sound_speed_km_per_s": 3.01, "debye_temperature_K": 369, "minimum_lattice_thermal_conductivity_W_per_m_K": 0.93}, "structure": {"cell": {"a": 5.104, "c": 7.653}, "sites": [["Ba", "1a", 0, 0, 0], ["Ti", "1b", 0, 0, 0.5], ["As", "2d", "1/3", "2/3", 0.2773], ["O", "2d", "1/3", "2/3", 0.0606], ["O", "6g", 0.0527, 0.3257, 0.3464]], "relaxed_in": "r²SCAN", "starting_structure": "a calculated one from the Alexandria database"}, "ground_state": {"method": "r²SCAN", "program": "dft", "energy_above_hull_meV_per_atom": 14, "magnetic_order": "none"}, "notes_on_the_results": {"notes": ["The remaining notes are on the crystal's structure and ground state.", "The crystal lies 14 meV per atom above another structure of this formula, one from the Materials Project in space group C2/m."]}, "run_times": {"this_property": ["r²SCAN relaxation in a fixed cell for the elastic constants, 5 runs (12 atoms, 150 k-points): from 5 s (2 steps) to 33 s (6 steps) on 16 vCPUs (Intel Xeon), summing to 99 s."]}}